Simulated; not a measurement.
{"series": "Knocking Si, kicked with any ligands of its own, off Si(110), with one H on each top Si atom, along the normal, after a modification (1 in the cell, or 0.8 per nm²)", "what_changes": "the modifier, and with it the site", "about": "These values are gathered from the members' own records, and the series may have further members that aren't given here. A pair of members is compared in the methods that have both. The methods disagree on it if two put it in opposite orders, each by more than any stated margin, and it's otherwise too close to tell if one is within that margin. Signs are counted likewise. A percentage is null where the mean size is within the margin. Agreement between methods doesn't show that they're right.", "quantities": [{"quantity": "the least kick that takes it off, in eV", "methods_and_checks": ["Molecular dynamics in r²SCAN in VASP, on few k-points, with each threshold found to within 3%. Where surfaces are compared, each has one site, chosen for its few bonds to the host, and beside a foreign atom if any is. It needn't be the easiest site. A group's atoms all get the same velocity, and the threshold for a recoil of just one of them could be quite different. A sample was searched again in other functionals. Three thresholds in r²SCAN were checked against electron-beam damage. A threshold's largest part is the energy to free an atom, which was checked by 24 elements' cohesive energies, without zero-point or spin–orbit terms. In r²SCAN those are a mean of 0.36 eV (6%) off, and the differences between elements 0.51 eV (25%), of which 94% have the right sign. The three thresholds meet the marks that were set beforehand, but those differences miss theirs, of 20%, so a comparison between elemental solids is rough."], "members": [{"member": "H replaced by F: SiF from atom 66, with 3 bonds to Si", "note": "After a weaker kick it comes back while moving fast sideways, and might then bounce off.", "r²SCAN": 9.67}, {"member": "added HCl: SiH₂ from atom 62, with 2 bonds to Si", "r²SCAN": 6.54}, {"member": "added HF: SiHF from atom 64, with 2 bonds to Si", "r²SCAN": 6.39}]}, {"quantity": "the frozen removal energy, in eV", "methods_and_checks": ["In VASP, on few k-points. The energy to take the kicked atoms far away with every atom frozen, theirs and the slab's, as single points on the r²SCAN structure. The slab and the free atoms are each neutral, and each the lowest that a few starting spins led to. The other methods start from r²SCAN's electronic states, and only rVV10 has long-range dispersion. Nothing relaxes, so it's more than a desorption energy. It can't be measured."], "members": [{"member": "H replaced by F: SiF from atom 66, with 3 bonds to Si", "r²SCAN": 6.62, "r²SCAN+rVV10": 6.81, "PBEsol": 6.57, "RPBE": 5.82, "HSE06": 6.66}, {"member": "added HCl: SiH₂ from atom 62, with 2 bonds to Si", "r²SCAN": 5.3, "r²SCAN+rVV10": 5.47, "PBEsol": 5.3, "RPBE": 4.63, "HSE06": 5.25}, {"member": "added HF: SiHF from atom 64, with 2 bonds to Si", "r²SCAN": 4.73, "r²SCAN+rVV10": 4.9, "PBEsol": 4.66, "RPBE": 4.04, "HSE06": 4.67}], "agreement": {"margin": 0.1, "all methods": {"on_each_member's_sign": {"agree": 3, "disagree": 0}, "on_each_pair's_order": {"agree": 3, "disagree": 0}}, "r²SCAN+rVV10 against r²SCAN": {"on_each_member's_sign": {"agree": 3, "disagree": 0}, "on_each_pair's_order": {"agree": 3, "disagree": 0}, "mean_difference": 0.177, "mean_absolute_difference_as_percent_of_the_mean_size": 3.2, "mean_absolute_difference_in_changes_between_members_as_percent_of_their_mean_size": 1.1}, "PBEsol against r²SCAN": {"on_each_member's_sign": {"agree": 3, "disagree": 0}, "on_each_pair's_order": {"agree": 3, "disagree": 0}, "mean_difference": -0.04, "mean_absolute_difference_as_percent_of_the_mean_size": 0.7, "mean_absolute_difference_in_changes_between_members_as_percent_of_their_mean_size": 3.7}, "RPBE against r²SCAN": {"on_each_member's_sign": {"agree": 3, "disagree": 0}, "on_each_pair's_order": {"agree": 3, "disagree": 0}, "mean_difference": -0.72, "mean_absolute_difference_as_percent_of_the_mean_size": 13.0, "mean_absolute_difference_in_changes_between_members_as_percent_of_their_mean_size": 6.9}, "HSE06 against r²SCAN": {"on_each_member's_sign": {"agree": 3, "disagree": 0}, "on_each_pair's_order": {"agree": 3, "disagree": 0}, "mean_difference": -0.0233, "mean_absolute_difference_as_percent_of_the_mean_size": 0.9, "mean_absolute_difference_in_changes_between_members_as_percent_of_their_mean_size": 5.3}}}]}